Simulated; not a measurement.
{"formula": "CaRh6SiSb3", "space_group": "P-6m2", "property": "Bader charges", "method": {"name": "r²SCAN, with Bader's analysis of the density", "program": "our DFT code", "known_error": "In our tests on over 100 crystals, our DFT code's and VASP's mean charges of an element differed by 0.01 e in the median, and by about 0.3 e at most, in perchlorates, where our DFT code's match a calculation with all the electrons."}, "notes": ["Sites are numbered by element in the order of the structure's list, and are given only where an element's atoms differ by 0.05 e or more.", "A Bader charge is not an oxidation state: in a salt it's usually smaller, and in an alloy it also counts how the atoms share the space.", "Our own script averages the atoms' charges, and gives any maximum of the density on a bond between two like atoms of a non-metal or metalloid to those atoms.", "Electrons between the atoms, as in an electride, count as an atom's unless the density has a maximum there.", "The values leave out spin–orbit coupling."], "values": {"mean_charges_e": {"Ca": 1.39, "Rh": -0.48, "Si": 0.81, "Sb": 0.22}, "charges_of_unlike_sites_e": {"Rh1": -0.44, "Rh2": -0.52}, "mean_basin_volumes_Å3": {"Ca": 13.1, "Rh": 17.4, "Si": 10.1, "Sb": 19.9}}, "structure": {"cell": {"a": 7.466, "c": 3.887}, "sites": [["Ca", "1a", 0, 0, 0], ["Rh", "3j", 0.5256, 0.4744, 0], ["Rh", "3k", 0.21, 0.79, 0.5], ["Si", "1c", "1/3", "2/3", 0], ["Sb", "3k", 0.811, 0.189, 0.5]], "relaxed_in": "r²SCAN", "starting_structure": "a calculated one from the Open Quantum Materials Database"}, "ground_state": {"method": "r²SCAN", "program": "our DFT code", "energy_above_hull_meV_per_atom": 0, "magnetic_order": "none"}, "run_times": {"this_property": ["Our DFT code, r²SCAN single point with Bader charges (11 atoms, 637 k-points): 46 s on 4 vCPUs (AMD EPYC)."]}}